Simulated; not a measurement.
{"formula": "ScNiSn", "space_group": "Pnma", "property": "Bader charges", "method": {"name": "r²SCAN, with Bader's analysis of the density", "program": "our DFT code", "known_error": "In our tests on over 100 crystals, our DFT code's and VASP's mean charges of an element differed by 0.01 e in the median, and by about 0.3 e at most, in perchlorates, where our DFT code's match a calculation with all the electrons."}, "notes": ["A Bader charge is not an oxidation state: in a salt it's usually smaller, and in an alloy it also counts how the atoms share the space.", "Our own script averages the atoms' charges, and gives any maximum of the density on a bond between two like atoms of a non-metal or metalloid to those atoms.", "Electrons between the atoms, as in an electride, count as an atom's unless the density has a maximum there.", "The values leave out spin–orbit coupling."], "values": {"mean_charges_e": {"Sc": 1.55, "Ni": -0.91, "Sn": -0.65}, "mean_basin_volumes_Å3": {"Sc": 11.7, "Ni": 17.9, "Sn": 24.4}}, "structure": {"cell": {"a": 6.672, "b": 4.348, "c": 7.44}, "sites": [["Sc", "4c", 0.0118, 0.25, 0.2091], ["Ni", "4c", 0.2968, 0.25, 0.9187], ["Sn", "4c", 0.1991, 0.25, 0.589]], "relaxed_in": "r²SCAN", "starting_structure": "a measured one from the Crystallography Open Database"}, "ground_state": {"method": "r²SCAN", "program": "our DFT code", "energy_above_hull_meV_per_atom": 0, "magnetic_order": "none"}, "run_times": {"this_property": ["Our DFT code, r²SCAN single point with Bader charges (12 atoms, 400 k-points): 49 s on 4 vCPUs (AMD EPYC)."]}}